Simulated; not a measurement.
{"formula": "PrAsSe", "space_group": "P4/nmm", "property": "band gap", "method": {"name": "HSE06, without phonons or spin–orbit coupling", "program": "our DFT code", "known_error": "In our tests HSE06 closed several narrow gaps, of up to 0.3 eV, and an optical one of 0.75 eV. A zero can also be false where the real crystal has a lower symmetry."}, "notes": ["The calculation keeps the crystal's symmetry, so it could miss a gap that needs orbitals or charges to order, or atoms to pair.", "The remaining notes are on the crystal's structure and ground state.", "A real form can lie above another if it is made at high pressure or temperature. DFT can also misrank two forms, as r²SCAN puts rutile above anatase, and hcp Co above bcc.", "Pr is calculated as trivalent, with its 4f electrons held in the core, so their moment and levels are left out. Its PAW file is pslibrary's, regenerated with an added f projector that was set by agreement with VASP."], "caution": "The crystal's structure or ground state is in some doubt; see the notes after the results.", "values": {"band_gap_eV": 0.0}, "structure": {"origin_choice": 2, "cell": {"a": 4.028, "c": 9.133}, "sites": [["Pr", "2c", 0.25, 0.25, 0.2781], ["As", "2a", 0.75, 0.25, 0], ["Se", "2c", 0.25, 0.25, 0.6247]], "relaxed_in": "r²SCAN", "starting_structure": "a calculated one from the Materials Project"}, "ground_state": {"method": "r²SCAN", "program": "our DFT code", "energy_above_hull_meV_per_atom": 37, "band_gap_eV": 0.0, "magnetic_order_without_4f_moments": "none"}, "notes_on_the_results": {"notes": ["The valence and conduction bands overlap, by at least 0.31 eV.", "The remaining notes are on the crystal's structure and ground state.", "The crystal lies 37 meV per atom above another structure of this formula, one built by analogy with a form of CeAsSe, in space group Pnma."]}, "run_times": {"this_property": ["Our DFT code, HSE06 single point with band energies (6 atoms, 147 k-points, bands at 13 k-points): 3.6 min on 16 vCPUs (AMD EPYC)."]}}